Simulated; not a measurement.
{"formula": "BaZn2GaAl", "space_group": "I-4m2", "property": "optical response and colour of a metal", "method": {"name": "r²SCAN", "program": "dft", "known_error": "In our tests on 21 metals, its reflectance near 633 nm missed the measured one by 4 percentage points in the median, but by 19 to 28 in copper, TiN and AuAl₂, and in an earlier test by 38 in VN."}, "notes": ["The spectrum is that of independent particles, without local fields or spin–orbit coupling. The free electrons' damping isn't calculated, but taken as 0.1 eV. The transitions between bands are smeared by 0.1 eV, and their lifetimes, which would smooth peaks and dips, are left out.", "A reflectance is a flat surface's at normal incidence, and the colour is that of its mirror reflection in daylight. They and ε are means over polarisations. The film is free-standing and has that mean ε, and the sunlight is AM1.5G. The sphere is far smaller than the wavelength, and a value for a range is a mean over photon energy. The dip is the lowest clear local minimum from 390 to 750 nm, and its place is only rough.", "The lowest plasmon is taken as the first energy at which ε₁ rises through zero with an ε₂ under 2, or under 5 if that zero is sharp. The strongest peak of energy loss can lie far higher. Over 8 eV ε₁ often grazes zero, so the plasmon can be many eV wide, and another zero could have counted. Its energy hasn't been tested against measurement."], "structure": {"cell": {"a": 4.389, "c": 11.448}, "sites": [["Ba", "2a", 0, 0, 0], ["Zn", "4e", 0, 0, 0.3803], ["Ga", "2c", 0, 0.5, 0.25], ["Al", "2d", 0, 0.5, 0.75]], "relaxed_in": "r²SCAN", "starting_structure": "a calculated one from the Alexandria database"}, "values": {"unscreened_plasma_energy_of_free_electrons_eV": 5.52, "least_unscreened_plasma_energy_over_polarisations_eV": 4.35, "polarisation_of_plasmon_and_onset": "across c", "lowest_plasmon_eV": 11.21, "interband_onset_eV": null, "reflectance_percent": {"450 nm": 58, "550 nm": 53, "633 nm": 59, "650 nm": 59}, "permittivity_at_633_nm": {"ε1": -5.8, "ε2": 20}, "dip_in_reflectance": {"wavelength_nm": 540, "reflectance_percent": 53}, "interband_ε2": {"0.5 eV": 28, "0.75 eV": 18, "1 eV": 19, "1.25 eV": 26, "1.5 eV": 23, "2 eV": 19, "3 eV": 13, "5 eV": 6.2}, "plasmonic_quality_−ε1/ε2_at_633_nm": 0.29, "colour_CIELAB": {"L*": 79, "a*": 4, "b*": -2, "C*": 4}, "sunlight_absorbed_by_an_opaque_piece_percent": 38, "daylight_through_a_10_nm_film_percent": 25, "width_of_hyperbolic_range_eV": 0.0, "absorption_of_a_small_sphere_in_water_um2_per_um3": {"400 to 700 nm": 15, "700 to 1350 nm": 6.0}, "mean_interband_ε2_from_800_to_2500_nm": 22}, "ground_state": {"method": "r²SCAN", "program": "dft", "energy_above_hull_meV_per_atom": 51, "magnetic_order": "none"}, "notes_on_the_results": {"notes": ["The free electrons' plasma energy is 5.52 eV (6.0 across c and 4.4 along c). The plasmon is given for light polarised across c, where the crystal conducts best. With the transitions between bands, the lowest plasmon lies at 11.21 eV, where that polarisation's ε₁ rises through zero and ε₂, with the free electrons' part, is 0.58.", "Up to 8 eV, the mean ε₂ of the transitions between bands has a local peak of 27 at 1.4 eV. For light polarised across c, the ε₂ of the transitions between bands is already over 1 at 0.3 eV, the lowest energy that is looked at, so no onset is given. A clear window, in which it stays under 1 just above the plasmon, is looked for only where the plasmon lies under 5 eV.", "At 633 nm, by axis, ε is −10 + 22i across c and 3.3 + 15i along c. Depending on the polarisation, it reflects 65% across c and 46% along c, a contrast of 19 points.", "The absorption of a small sphere of it in water has no strong, clear peak between 0.5 and 5 eV, but rises to 103 μm² per μm³ by 5 eV. The sphere's plasmon needs ε₁ near −3.5 and a small ε₂.", "From 1.74 eV to 2.68 eV, ε₁ is negative for one polarisation and positive for another, and that is the widest of several such stretches. But to count as hyperbolic it has to be larger in size than ε₂ in both, and no such range is 0.05 eV wide. Within that stretch it comes nearest at 1.88 eV, where ε is −9.4 + 25i across c and 3.4 + 14i along c."]}, "run_times": {"this_property": ["r²SCAN single point with independent-particle optics (5 atoms, 576 k-points, 63 bands, k·p interpolation between the k-points): 36 s on 4 vCPUs (AMD EPYC)."]}}